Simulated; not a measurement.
{"formula": "FrPaF6", "space_group": "R-3", "property": "band gap", "method": {"name": "HSE06, without phonons or spin–orbit coupling, but for the values that name the coupling", "program": "dft", "known_error": "In our three tests on gaps that end in an empty f level, HSE06 without spin–orbit coupling lay 0 to 1.1 eV above the measured optical gap."}, "notes": ["The change that spin–orbit coupling makes to the gap is from HSE06 made self-consistent with it.", "Coordinates of k are in the reciprocal axes of the conventional cell.", "The remaining notes are on the crystal's structure and ground state.", "Rough estimates, from structures that learned potentials relaxed, put some other structures of this formula higher, and DFT didn't calculate them.", "Nearly all the compounds of Fr from which the hull is built are copies of like elements' compounds, so a missing competing phase is likelier than usual.", "Few compounds of Pa have been made, so a missing competing phase is likelier than usual."], "structure": {"cell": {"a": 8.142, "c": 8.496}, "sites": [["Fr", "3a", 0, 0, 0], ["Pa", "3b", 0, 0, 0.5], ["F", "18f", 0.0427, 0.2244, 0.6491]], "relaxed_in": "r²SCAN", "starting_structure": "a guess, made by putting other elements into another crystal's structure, with its cell estimated from like compounds, by learned potentials and a fit to DFT's volumes"}, "values": {"band_gap_eV": 6.63, "gap_type": "indirect, but nearly direct", "valence_top_at": "zone-boundary point k = (0.5, 0.5, 0)", "conduction_bottom_at": "zone-boundary point k = (0, 1, 0.5)", "least_direct_gap_eV": 6.65, "least_direct_gap_at": "zone-boundary point k = (0.5, 0.5, 0)", "band_gap_with_spin_orbit_eV": 6.14, "gap_type_with_spin_orbit": "direct, or nearly so", "least_direct_gap_with_spin_orbit_eV": 6.14}, "ground_state": {"method": "r²SCAN", "program": "dft", "energy_above_hull_meV_per_atom": 0, "band_gap_eV": 4.82, "band_gap_with_spin_orbit_eV": 4.43, "magnetic_order": "none"}, "run_times": {"this_property": ["HSE06 single point with band energies, 2 runs (8 atoms, bands at 2 k-points): 38 s (3×3×3 k-mesh) and 69 s (54 k-points) on 16 vCPUs (Intel Xeon).", "HSE06+SOC single point with band energies (8 atoms, 3×3×3 k-mesh, bands at 2 k-points): 3.0 min on 32 vCPUs (Intel Xeon).", "Together these used 2.0 vCPU-hours."]}}